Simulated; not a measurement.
{"what": "the O 1s and Si 2p XPS lines at a defect", "defect": "interstitial H", "place": "0.5 Å into the amorphous SiO₂ from interface 2, amorphous HfO₂ over amorphous SiO₂", "stack": "amorphous HfO₂ on amorphous SiO₂", "series": ["XPS lines: interstitial H in a stack of amorphous HfO₂ on amorphous SiO₂, by its depth at interface 2, amorphous HfO₂ over amorphous SiO₂"], "model": "The clean cell has 225 atoms and is 11.0 × 11.0 Å in the plane. It repeats 12 Å of amorphous HfO₂ and 12 Å of amorphous SiO₂, with no vacuum. The periodic stack has 12 Å of amorphous HfO₂ and 12 Å of amorphous SiO₂, with two abrupt interfaces and no hydrogen. Both glasses were melted and quenched together, with walls to keep their cations from mixing, on the learned potential NEP89, and then annealed on the learned potential PET-MAD, while a restraint kept the layers from polarising along the normal. This one was chosen from 12 that r²SCAN relaxed, by their energies, gaps, built-in fields and odd coordinations. r²SCAN aged it by keeping whichever of 441 local disturbances lowered it, and relaxed its atoms and its period at a fixed area. It is one model of many possible local structures.", "method": "XPS binding energies by ΔSCF in VASP 6.6.1, with plane waves to 420 eV and PAW potentials, in the screened hybrid HSE06, the meta-GGA r²SCAN and the GGA PBEsol, each self-consistent. A binding energy is the total energy with one core electron taken from one atom, less the ground state's, with the atoms held. The valence electrons relax about the hole. The hole is spherical and has no spin, and the other core electrons are frozen, so there are no multiplets, spin–orbit splittings, satellites or widths. The structures were relaxed beforehand in our DFT code's HSE06. The runs have the one k-point (¼, ¼, ¼). The electron leaves the cell, and the hole's periodic images are removed by this study's own solution of Komsa and Pasquarello's model, with the layers' calculated optical permittivities. That leaves a lone hole at its nearest interface, with the thick layer on each side going on for ever, and with any layer of under 8.5 Å between them as it is. No layer has free carriers. The defect has the lowest form that a search found near its site, from starts that were built by rule or proposed by learned potentials. It's named as it was built, and its bonds show what it became. Only a few of the added and near atoms have a hole. Most near ones were picked for a bond to an added atom or for the largest change of their potential in our DFT code, so they aren't typical. Each charge has the spin that a search for lower electronic states found in our DFT code, and keeps it with the hole. Of the charges that stayed at the defect, those given are up to three that HSE06 has lowest as the Fermi level crosses the gap of amorphous HfO₂, with the one at its top, and the neutral one of a bare O vacancy. None under −4 was tried, and those over +4 only for some impurities and added protons. The defect's own images are removed by that model too, with static permittivities, and its cell is lined up with the clean stack at the far atoms. The PAW files are H, Hf_sv_GW, O and Si_GW. VASP's warning from BRMIX comes once, as a charged cell's run starts from neutral atoms' densities, and is harmless there. Where mixing didn't settle, a run went on by direct minimisation, and any error from FEXCP is that first try's.", "known_errors": "Against measurements, this study's HSE06 values (r²SCAN's at metals) were off on average by 0.32 eV (28.4%) in 55 shifts of atoms at interfaces or defects (with the right sign in 50 of the 51 of 0.3 eV or more), 0.33 eV (12.1%) in 16 shifts between layers (with the right sign in 16 of the 16 of 0.3 eV or more) and 0.42 eV (42% of a typical shift of 1 eV) in 38 lines counted from another element's or from a metal's Fermi level. Our marks are 25% with nine right signs in ten for each of the first two groups, and 0.5 eV for the third. By those, the first misses. Without GeO₂'s values, whose miss led us to change Ge's PAW file, the first group was 0.29 eV (26.6%) off, and the first misses. 49 more measured values have no calculated one. A measured peak's assignment to a bonding is itself often inferred, and some were measured on another shell, as Ga's and Ge's 3d. Of the shifts in the first two groups, O's 12 were 0.50 eV (32.1%) off; Si's 36 were 0.20 eV (10.8%) off. As a test of the frozen core, HSE06's shifts between gas molecules were set against all-electron ΔSCF in PySCF: O 1s was, on average over 15 shifts, 0.02 eV (1%) off; Si 2p was, on average over 5 shifts, 0.26 eV (12%) too large. In r²SCAN, a cell of twice the area moved six shifts in three clean stacks by up to 0.04 eV (4% of a shift of 1 eV), and a 4 × 4 mesh of k-points by up to 0.01. A shift between two layers includes this model's interface dipole. Its error can only be judged from the band offsets, which have the functional's own error too. In our DFT code's HSE06 its barrier for holes from amorphous HfO₂ into amorphous SiO₂, as a mean over its interfaces, is 0.37 eV (36%) under the median of 2 laboratories' measurements. Over this study's defects the size checks average 0.02, 0.03 and 0.07 eV at charges 0, ±1 and ±2 (about 9, 3 and 6% of the initial-state changes), though far-reaching forms have none. At ±3 and ±4, where few have one, the correction for the defect's images averages 0.4 eV (25%). No higher charge has one, so those are the least sure. ", "notes": ["With the defect in charge −1, 6 bonds beyond the defect's own atoms have formed or broken, so the changes include a rearrangement of the stack."], "conventions": "A shift is positive where the binding energy is higher, and counts from a layer's mean line in the clean stack: O 1s from that of the amorphous HfO₂ and Si 2p from that of the amorphous SiO₂. A mean line is that of the layer's regular inner atoms, with their mean initial state and the mean screening of up to three of them. A shift's initial-state part is that of the core's Kohn–Sham level in the ground state, and its final-state part is the rest, which comes from how the hole is screened. Each binding energy is calculated as a difference from the same line in a gas, and put on an absolute scale by the measured O 1s at 539.9 eV in H₂O (as given in Huang, J. Chem. Theory Comput., 20, 7990, 2024) and Si 2p at 107.3 eV in SiH₄ (as given in Ozaki, arXiv:1607.05544, 2016). A shift uses no measured value. The valence edge of amorphous HfO₂ is its bulk's, at the layer's middle in the clean stack, in each functional's own bands, and a crystal's includes spin–orbit coupling. Its distance from this cell's last filled level is our DFT code's, with r²SCAN's for PBEsol. A measurement from the Fermi level is higher by that level's height over the edge. An IAO charge is an atom's charge in our DFT code's intrinsic atomic orbitals, in HSE06, without the hole. Atoms keep their numbers in the clean stack. A depth counts from the plane that divides two layers, which an interface's own atoms can lie on either side of. Interface 1 is amorphous HfO₂ under amorphous SiO₂. Interface 2 is amorphous HfO₂ over amorphous SiO₂. Added atoms follow the last. A change is an atom's binding energy with the defect, less its own in the clean stack. Places in Å count from the defect's centre, with z across the layers. A size check is what a cell of twice the area, relaxed again, would add to a line's initial-state part, going by the potential at that atom in our DFT code's HSE06. The values don't include it.", "mean_lines_of_the_clean_stack": [{"line": "O 1s", "layer": "amorphous HfO₂", "inner_atoms": 38, "of_which_a_hole_counts_in_the_mean": 3, "shift_eV": "the zero", "O 1s binding energy from the valence edge of amorphous HfO₂, eV": {"HSE06": 527.54, "r²SCAN": 528.27, "PBEsol": 528.68}, "standard_deviation_of_their_initial_state_shifts_in_PBEsol_eV": 0.28, "slope_of_the_layer's_initial_state_shifts_along_z_in_PBEsol_eV_per_nm": -0.24, "part of the line that is screening by the other layers, in the continuum model, eV": 0.06}, {"line": "Si 2p", "layer": "amorphous SiO₂", "inner_atoms": 16, "of_which_a_hole_counts_in_the_mean": 3, "shift_eV": "the zero", "Si 2p binding energy from the valence edge of amorphous HfO₂, eV": {"HSE06": 100.16, "r²SCAN": 100.88, "PBEsol": 100.97}, "standard_deviation_of_their_initial_state_shifts_in_PBEsol_eV": 0.2, "slope_of_the_layer's_initial_state_shifts_along_z_in_PBEsol_eV_per_nm": -0.17, "part of the line that is screening by the other layers, in the continuum model, eV": -0.11}, {"line": "O 1s", "layer": "amorphous SiO₂", "inner_atoms": 34, "of_which_a_hole_counts_in_the_mean": 3, "shift_eV": {"HSE06": 1.75, "r²SCAN": 1.81, "PBEsol": 1.71}, "O 1s binding energy from the valence edge of amorphous HfO₂, eV": {"HSE06": 529.28, "r²SCAN": 530.08, "PBEsol": 530.39}, "standard_deviation_of_their_initial_state_shifts_in_PBEsol_eV": 0.18, "slope_of_the_layer's_initial_state_shifts_along_z_in_PBEsol_eV_per_nm": -0.17, "part of the line that is screening by the other layers, in the continuum model, eV": -0.1}], "the_same_atoms_in_the_clean_stack": [{"atom": "O75", "place": "0.5 Å into the amorphous SiO₂ from interface 2", "bonds_angstrom": {"Si132": 1.589, "Hf28": 2.028}, "bond_angles_degrees": [132], "iao_charge": -0.89, "O 1s shift, eV": {"HSE06": 0.11, "r²SCAN": 0.16, "PBEsol": 0.09}, "parts_of_PBEsol's_shift_eV": {"initial_state": -0.66, "final_state": 0.75}}, {"atom": "Si145", "place": "0.2 Å into the amorphous HfO₂ from interface 2", "bonds_angstrom": {"O74": 1.628, "O205": 1.636, "O178": 1.644, "O54": 1.649}, "iao_charge": 1.75, "Si 2p shift, eV": {"HSE06": -0.24, "r²SCAN": -0.28, "PBEsol": -0.3}, "parts_of_PBEsol's_shift_eV": {"initial_state": 0.14, "final_state": -0.44}}, {"atom": "O54", "place": "0.9 Å into the amorphous HfO₂ from interface 2", "bonds_angstrom": {"Si145": 1.649, "Hf5": 2.26, "Hf32": 2.343}, "bond_angles_degrees": [100, 119, 134], "iao_charge": -0.89, "O 1s shift, eV": {"HSE06": 0.76, "r²SCAN": 0.78, "PBEsol": 0.7}, "parts_of_PBEsol's_shift_eV": {"initial_state": 0.22, "final_state": 0.48}}], "with_the_defect": [{"charge": "+1", "net_spin_moment_mu_B": 0, "Fermi levels at which our DFT code's HSE06 has it lowest of the charges that stayed at the defect, in eV over the valence edge of amorphous HfO₂ where that layer comes nearest, in a gap of 5.55 eV": [0.0, 4.06], "place": "0.9 Å into the amorphous SiO₂ from interface 2", "new_bonds_angstrom": {"O75–H226": 0.98}, "atoms_with_a_hole": [{"atom": "O75", "which": "bonded to the added H", "place": "0.7 Å into the amorphous SiO₂ from interface 2", "bonds_angstrom": {"H226": 0.983, "Si132": 1.664, "Hf28": 2.353}, "bond_angles_degrees": [110, 119, 127], "iao_charge": -0.81, "O 1s shift, eV": {"HSE06": 3.12, "r²SCAN": 3.13, "PBEsol": 2.87}, "parts_of_PBEsol's_shift_eV": {"initial_state": 1.49, "final_state": 1.38}, "change_eV": {"HSE06": 3.01, "r²SCAN": 2.97, "PBEsol": 2.78}, "parts_of_PBEsol's_change_eV": {"initial_state": 2.15, "final_state": 0.63}, "size_check_eV": 0.02}, {"atom": "Si145", "which": "2.6 Å from the defect's centre", "place": "0.2 Å into the amorphous HfO₂ from interface 2", "bonds_angstrom": {"O74": 1.614, "O178": 1.641, "O54": 1.641, "O205": 1.669}, "iao_charge": 1.74, "Si 2p shift, eV": {"HSE06": 0.14, "r²SCAN": 0.1, "PBEsol": 0.05}, "parts_of_PBEsol's_shift_eV": {"initial_state": 0.51, "final_state": -0.46}, "change_eV": {"HSE06": 0.39, "r²SCAN": 0.38, "PBEsol": 0.35}, "parts_of_PBEsol's_change_eV": {"initial_state": 0.37, "final_state": -0.02}, "size_check_eV": 0.02}, {"atom": "O54", "which": "3.3 Å from the defect's centre", "place": "0.9 Å into the amorphous HfO₂ from interface 2", "bonds_angstrom": {"Si145": 1.641, "Hf5": 2.304, "Hf32": 2.311}, "bond_angles_degrees": [100, 118, 133], "iao_charge": -0.89, "O 1s shift, eV": {"HSE06": 1.01, "r²SCAN": 1.01, "PBEsol": 0.92}, "parts_of_PBEsol's_shift_eV": {"initial_state": 0.44, "final_state": 0.48}, "change_eV": {"HSE06": 0.25, "r²SCAN": 0.24, "PBEsol": 0.22}, "parts_of_PBEsol's_change_eV": {"initial_state": 0.22, "final_state": 0.0}, "size_check_eV": 0.0}], "near_atoms_angstrom": {"H226": [0.0, 0.0, 0.0], "O75": [0.79, -0.56, 0.17], "O205": [-1.11, 1.24, -0.4], "Si132": [1.91, -0.36, -1.05], "Si145": [-1.72, 1.64, 1.1], "O178": [-0.37, 2.05, 1.94], "O183": [-0.65, -0.58, 2.72], "O118": [2.45, 1.16, -1.0], "O199": [1.32, -0.81, -2.45], "Hf28": [1.2, -1.34, 2.35], "Si141": [-1.27, 2.06, -1.85], "O213": [-2.12, -2.42, 0.3], "O54": [-2.69, 0.53, 1.81], "O57": [-1.19, -1.0, -3.05], "O62": [3.08, -1.44, -0.62], "O190": [0.04, 2.05, -2.8], "O115": [2.97, -0.44, 2.01]}, "PBEsol's initial-state changes of the near atoms' lines, with no hole, eV": {"O75 1s": 2.15, "O205 1s": 0.88, "Si132 2p": 0.93, "Si145 2p": 0.37, "O178 1s": 0.27, "O183 1s": 0.32, "O118 1s": 0.56, "O199 1s": 0.6, "Hf28 4f": 0.48, "Si141 2p": 0.52, "O213 1s": 0.28, "O54 1s": 0.22, "O57 1s": 0.41, "O62 1s": 0.51, "O190 1s": 0.4, "O115 1s": 0.29}}, {"charge": "−1", "net_spin_moment_mu_B": 0, "Fermi levels at which our DFT code's HSE06 has it lowest of the charges that stayed at the defect, in eV over the valence edge of amorphous HfO₂ where that layer comes nearest, in a gap of 5.55 eV": [4.08, 5.55], "place": "0.4 Å into the amorphous SiO₂ from interface 2", "new_bonds_angstrom": {"Hf13–O183": 2.83, "Hf26–O54": 2.29, "Hf37–O186": 2.62, "Si145–H226": 1.45}, "broken_bonds_angstrom": {"Hf28–O212": 3.05, "Hf31–O89": 3.02, "O54–Si145": 2.67}, "atoms_with_a_hole": [{"atom": "O75", "which": "2.5 Å from the defect's centre", "place": "0.5 Å into the amorphous SiO₂ from interface 2", "bonds_angstrom": {"Si132": 1.589, "Hf28": 2.08}, "bond_angles_degrees": [131], "iao_charge": -0.91, "O 1s shift, eV": {"HSE06": -0.05, "r²SCAN": 0.01, "PBEsol": -0.04}, "parts_of_PBEsol's_shift_eV": {"initial_state": -0.79, "final_state": 0.75}, "change_eV": {"HSE06": -0.15, "r²SCAN": -0.15, "PBEsol": -0.13}, "parts_of_PBEsol's_change_eV": {"initial_state": -0.13, "final_state": 0.0}, "size_check_eV": -0.03}, {"atom": "Si145", "which": "bonded to the added H", "place": "0.2 Å into the amorphous SiO₂ from interface 2", "bonds_angstrom": {"H226": 1.447, "O178": 1.634, "O74": 1.635, "O205": 1.641}, "iao_charge": 1.5, "Si 2p shift, eV": {"HSE06": -1.18, "r²SCAN": -1.2, "PBEsol": -1.17}, "parts_of_PBEsol's_shift_eV": {"initial_state": -0.74, "final_state": -0.43}, "change_eV": {"HSE06": -0.93, "r²SCAN": -0.92, "PBEsol": -0.86}, "parts_of_PBEsol's_change_eV": {"initial_state": -0.88, "final_state": 0.02}, "size_check_eV": -0.08}, {"atom": "O54", "which": "2.4 Å from the defect's centre", "place": "1.7 Å into the amorphous HfO₂ from interface 2", "bonds_angstrom": {"Hf32": 1.995, "Hf5": 2.101, "Hf26": 2.293}, "bond_angles_degrees": [99, 105, 116], "iao_charge": -0.77, "O 1s shift, eV": {"HSE06": -0.8, "r²SCAN": -0.78, "PBEsol": -0.71}, "parts_of_PBEsol's_shift_eV": {"initial_state": -0.68, "final_state": -0.03}, "change_eV": {"HSE06": -1.56, "r²SCAN": -1.56, "PBEsol": -1.41}, "parts_of_PBEsol's_change_eV": {"initial_state": -0.9, "final_state": -0.51}, "size_check_eV": -0.11}], "near_atoms_angstrom": {"H226": [0.0, 0.0, 0.0], "Si145": [0.36, 1.38, 0.22], "O54": [-1.01, 0.14, 2.15], "O205": [1.29, 1.82, -1.06], "O75": [2.44, -0.73, -0.02], "O74": [-0.94, 2.38, 0.17], "O178": [1.29, 1.78, 1.51], "O213": [-0.63, -2.62, -0.05], "O67": [-1.68, -1.08, -1.99], "O183": [0.95, -1.13, 2.46], "Hf5": [-0.95, -1.96, 2.08], "O188": [-0.62, 1.17, -2.76], "Si138": [-1.93, -2.21, -0.9], "O170": [-2.84, -1.55, 0.28], "Si143": [-0.91, -0.34, -3.18], "Si141": [0.53, 2.25, -2.41], "Hf26": [0.82, 0.76, 3.38]}, "PBEsol's initial-state changes of the near atoms' lines, with no hole, eV": {"Si145 2p": -0.88, "O54 1s": -0.9, "O205 1s": -0.56, "O75 1s": -0.13, "O74 1s": -0.27, "O178 1s": -0.1, "O213 1s": -0.29, "O67 1s": -0.14, "O183 1s": -0.17, "Hf5 4f": -0.44, "O188 1s": -0.09, "Si138 2p": -0.15, "O170 1s": -0.14, "Si143 2p": -0.12, "Si141 2p": -0.41, "Hf26 4f": -0.21}}], "agreement_of_the_functionals_on_the_changes": {"margin": 0.1, "all methods": {"on_each_atom's_sign": {"agree": 6, "disagree": 0}, "on_each_pair's_order": {"agree": 15, "disagree": 0}}, "r²SCAN against HSE06": {"on_each_atom's_sign": {"agree": 6, "disagree": 0}, "on_each_pair's_order": {"agree": 15, "disagree": 0}, "mean_difference": -0.00833, "mean_absolute_difference_as_percent_of_the_mean_size": 1.1, "mean_absolute_difference_in_changes_between_atoms_as_percent_of_their_mean_size": 1.1}, "PBEsol against HSE06": {"on_each_atom's_sign": {"agree": 6, "disagree": 0}, "on_each_pair's_order": {"agree": 15, "disagree": 0}, "mean_difference": -0.01, "mean_absolute_difference_as_percent_of_the_mean_size": 8.6, "mean_absolute_difference_in_changes_between_atoms_as_percent_of_their_mean_size": 8.4}}, "median minutes for one hole on 32 CPUs, with each functional starting from the last one's orbitals": {"PBEsol": 4.0, "r²SCAN": 4.0, "HSE06": 25.1}, "run_times": ["single points of the ground state in VASP, in PBEsol, then r²SCAN, then HSE06, 3 runs (225 to 226 atoms): 2,423 to 3,358 s each on 32 vCPUs (AMD EPYC).", "single points with a core hole in VASP, in PBEsol, then r²SCAN, then HSE06, 18 runs (225 to 226 atoms): 1,368 to 3,294 s each on 32 vCPUs (AMD EPYC, Intel Xeon)."]}